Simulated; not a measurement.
{"formula": "AlCr2VS6", "space_group": "R3", "property": "band gap and magnetic moments under pressure", "method": {"name": "r²SCAN, from cells of slightly less and more volume with the shape and atoms relaxed, at 0 K", "program": "dft", "known_error": "In our tests of r²SCAN on nine mostly stiff crystals without moments, the gap's dE/d ln V was on average 1.0 eV from the measured one and its dE/dP 7 meV per GPa, though a soft crystal's error per GPa can be many times that, and those tests say nothing of a magnet's slopes."}, "notes": ["The remaining notes are on the crystal's structure and ground state.", "r²SCAN can choose the wrong magnetic order, or give one to a crystal that really has none."], "caution": "Some of these results are doubtful; see the notes after them.", "values": {"gap_slope_with_pressure_meV_per_GPa": -6.1, "gap_slope_with_log_volume_eV": 0.63, "least_direct_gap_slope_with_log_volume_eV": 0.53, "log_moment_slope_with_log_volume": 0.41, "hydrostatic_bulk_modulus_GPa": 104}, "structure": {"cell": {"a": 6.058, "c": 16.298}, "sites": [["Al", "3a", 0, 0, 0], ["Cr", "3a", 0, 0, 0.1912], ["Cr", "3a", 0, 0, 0.6919], ["V", "3a", 0, 0, 0.5028], ["S", "9b", 0.0008, 0.6916, 0.0952], ["S", "9b", 0.0215, 0.3548, 0.2632]], "relaxed_in": "r²SCAN", "starting_structure": "a calculated one from the Alexandria database"}, "ground_state": {"method": "r²SCAN", "program": "dft", "energy_above_hull_meV_per_atom": 49, "band_gap_eV": 0.61, "magnetic_order": "ferromagnetic"}, "notes_on_the_results": {"notes": ["With 2% less and more volume (steps of 0.02 in ln V), and the shape and atoms relaxed, in the same magnetic order, the pressure changes by +2.17 and −1.99 GPa, which is a bulk modulus of 104 GPa. Each 1% of volume changes a by 0.33% and c by 0.34%.", "The r²SCAN gap changes by −13 meV when squeezed and by +13 meV when stretched, so dE/d ln V is 0.63 eV and dE/dP is −6.1 meV per GPa.", "The least direct gap changes by −11 meV when squeezed and by +11 meV when stretched, so its dE/d ln V is 0.53 eV and its dE/dP is −5.1 meV per GPa.", "The integral of the spin density's size, which is 0.91 μB per atom, changes by −0.80% when squeezed and by +0.83% when stretched, so d ln m/d ln V is 0.41. The net moment doesn't change.", "A slope of under 1 eV in the volume is within the method's error, so even its sign is unsure.", "The remaining notes are on the crystal's structure and ground state.", "Without a U, the gap in r²SCAN of a compound with moments on an open d shell can be several times too narrow."]}, "run_times": {"this_property": ["r²SCAN relaxation in a fixed cell, 5 runs (10 atoms, 6×6×6 k-mesh, spin-polarised): from 12 s (2 steps) to 25 s (4 steps) on 16 vCPUs (AMD EPYC), summing to 94 s.", "r²SCAN single point with band energies, 3 runs (10 atoms, 6×6×6 k-mesh, spin-polarised): from 9 s to 13 s (both of those: bands at 46 k-points) on 16 vCPUs (AMD EPYC), summing to 32 s.", "Together these used 34 vCPU-minutes."]}}